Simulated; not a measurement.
{"formula": "Pt2Si", "space_group": "P-62m", "property": "surface energy and work function", "of": {"face": "(1 0 -1 0)", "termination": "Pt, with Si at 0.27 Å beneath it as cut"}, "method": {"name": "r²SCAN on a slab", "program": "dft", "known_error": "In our r²SCAN tests, work functions were 0.2 eV too low on average and up to 0.7 (37 faces of 16 crystals), and five elements' mean surface energies within 21% of measurement; compounds' are untested."}, "notes": ["The surface stress is rough: in our test on one face of a metal, it went from 0.8 to 1.9 N/m with the mesh and the thickness.", "The cut breaks 25.7 Pt–Si (2.36 to 2.71 Å) and 17.1 Pt–Pt (2.86 Å) bonds per nm², for the two new faces together.", "The slab is bare and stoichiometric. A learned potential (PET-OMat) chose its cut and starting positions, from which r²SCAN relaxed it, with its middle held. A reconstruction may have been missed, and no other thickness was tried.", "The values leave out spin–orbit coupling.", "The remaining notes are on the crystal's structure and ground state.", "A real form can lie above another if it is made at high pressure or temperature. DFT can also misrank two forms, as r²SCAN puts rutile above anatase, and hcp Co above bcc."], "values": {"surface_energy_J_per_m2": 1.62, "work_function_eV": 5.12, "tensile_surface_stress_averaged_over_directions_N_per_m": 2.4, "outer_atoms_move_out_from_slab_middle_A": {"Pt": -0.15}}, "measured": ["Measured on Pt2Si (I4/mmm): work function 5.6 eV (approximate mid-value of reported values)."], "structure": {"cell": {"a": 6.473, "c": 3.612}, "sites": [["Pt", "3f", 0.3814, 0, 0], ["Pt", "3g", 0.7238, 0, 0.5], ["Si", "1a", 0, 0, 0], ["Si", "2d", "1/3", "2/3", 0.5]], "relaxed_in": "r²SCAN", "starting_structure": "a calculated one from the Materials Project", "slab": {"atoms": 27, "thickness_A": 16.8, "surface_cell": {"a": 3.61, "b": 6.47, "gamma": 90.0}}}, "ground_state": {"method": "r²SCAN", "program": "dft", "energy_above_hull_meV_per_atom": 122, "magnetic_order": "none"}, "notes_on_the_results": {"notes": ["The remaining notes are on the crystal's structure and ground state.", "The crystal lies 122 meV per atom above another structure of this formula, a measured one (COD 1539010) in space group I4/mmm."]}, "run_times": {"this_property": ["The learned potential PET-OMat, first guess at the structure, which DFT may not use (9 atoms): 7 s on 4 vCPUs (Intel Xeon).", "The learned potential PET-OMat, screening and relaxations of candidate slabs, 3 runs (at most 112 atoms): from 1.7 min (1 face) to 6.5 min (12 faces) on 16 vCPUs, summing to 9.9 min.", "r²SCAN relaxation in a fixed cell, 3 runs (cell with vacuum): from 46 s (45 atoms, 25 k-points, 6 steps) to 2.1 min (54 atoms, 24 k-points, 5 steps) on 16 vCPUs (AMD EPYC), summing to 3.8 min.", "r²SCAN single point, 3 runs: from 72 s (9 atoms, 1,620 k-points) to 6.5 min (9 atoms, 1,728 k-points) on 4 vCPUs, summing to 12 min.", "r²SCAN single point, 3 runs: from 40 s (18 atoms, 810 k-points) to 2.2 min (54 atoms, 45 k-points, cell with vacuum) on 16 vCPUs (AMD EPYC), summing to 4.0 min.", "Together these used 5.5 vCPU-hours.", "These runs were for 3 cuts of its faces together."]}}